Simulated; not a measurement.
{"formula": "ZrSiS", "space_group": "P4/nmm", "property": "sound speeds, the Debye temperature, and rough estimates of the thermal conductivity", "method": {"name": "Christoffel's equation for sound, starting from the crystal as relaxed in optB88-vdW", "program": "VASP 6.6.1", "run_in": "optB88-vdW", "by_quantity": ["Debye temperature, longitudinal speed of sound, transverse speed of sound: optB88-vdW, from the elastic constants"], "in_general": "The elastic constants, from strained cells in the ground state's own method, give the speeds and the Debye temperature. Cahill's model gives the conductivity of a glass, and Slack's formula a rough one for the crystal, with no scattering calculated and the anharmonicity guessed from Poisson's ratio. In our test on 51 measured crystals, with r²SCAN's elastic constants, Slack's was typically off by a factor of 2.6, either way. The ground state's own program gives the stresses. Our own scripts fit the elastic constants to them, and apply the published formulas."}, "structure": {"origin_choice": 2, "cell": {"a": 3.569, "c": 8.124}, "sites": [["Zr", "2c", 0.25, 0.25, 0.2696], ["Si", "2a", 0.75, 0.25, 0], ["S", "2c", 0.25, 0.25, 0.6217]], "relaxed_in": "optB88-vdW", "starting_structure": "a measured one from the Crystallography Open Database"}, "values": {"longitudinal_sound_speed_of_a_polycrystal_in_km/s": 7.14, "shear_sound_speed_of_a_polycrystal_in_km/s": 4.29, "Debye_mean_of_the_sound_speeds_in_km/s": 4.73, "highest_sound_speed_in_any_direction_in_km/s": 7.62, "lowest_sound_speed_in_any_direction_in_km/s": 3.94, "acoustic_impedance_of_a_polycrystal_in_MRayl": 34.7, "Debye_temperature_from_the_elastic_constants_in_K": 545, "least_lattice_thermal_conductivity_at_300_K_by_Cahill's_model_in_W/(m_K)": 1.09, "lattice_thermal_conductivity_at_300_K_by_Slack's_formula_in_W/(m_K)": null}, "notes_on_the_results": {"notes": ["Sound, from the elastic constants by VASP's optB88-vdW: in a polycrystal 7.14 km/s lengthwise and 4.29 in shear, from a bulk modulus of 128 GPa, a shear modulus of 89.4 GPa and a density of 4.86 g/cm³. Its acoustic impedance is 34.7 MRayl.", "The three waves' speeds in km/s are 7.21, 5.00 and 4.18 along a; 6.52, 4.18 and 4.18 along c. Over all directions they range from 3.94 to 7.62.", "Debye temperature: 545 K, from a mean speed of 4.73 km/s, which is over the single crystal's directions and weights the slowest waves most.", "Cahill's model gives 1.09 W/(m K) at 300 K for the conductivity that its lattice would have as a glass, which is roughly the least that it could have.", "In optB88-vdW it is a metal, whose electrons carry and scatter heat, so Slack's estimate is left out."]}, "run_times": {"this_calculation": ["The learned potential PET-OMat, finite-difference Hessian to precondition DFT's relaxation, 4 runs (6 atoms): 9 to 10 s each on 4 vCPUs (AMD EPYC), summing to 39 s.", "VASP, optB88-vdW relaxation in a fixed cell for the elastic constants, 4 runs (6 atoms, 3,249 k-points, 3 steps): 6.6 to 32 min each on 16 vCPUs, summing to 64 min.", "Together these used 17 vCPU-hours."]}}